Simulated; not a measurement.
{"formula": "Ba3Au4Sb4", "space_group": "C2/m", "property": "relaxed structure and formation energy", "method": {"name": "r²SCAN+rVV10", "program": "dft", "known_error": "On compounds with a large volume per atom in our tests, it missed measured formation enthalpies by 0.06 eV per atom and volumes by 1.7% on average. Its competing phases and elements may have used any of our builds. Put on one zero, their energies agreed within 0.13 meV per atom in nine of ten, but about one magnetic run in fifty ended in another state."}, "notes": ["A learned potential took the relaxation's first steps, and DFT finished it. No distortion of lower symmetry was looked for, except any that an order of spins or orbitals brings, so the crystal may be unstable against one.", "The values with spin–orbit coupling rest on a further run, with no atom moved. All the others leave it out.", "The hull is built from a list of measured and predicted phases of these elements, in the same method. Most of those were relaxed by a learned potential and then loosely by DFT, which in a few left the potential's cell as it was.", "In our tests the cohesive energies of 22 transition metals missed by 0.4 eV per atom on average, and a compound carries its elements' errors in proportion.", "The states at the Fermi level are averaged over about 0.1 eV.", "A label such as Ba1 counts that element's sites, in the structure's order.", "The formation energy is relative to bcc Ba, fcc Au and rhombohedral Sb.", "Our list of phases has no other structure of this formula, so none was compared."], "values": {"formation_energy_eV_per_atom": -0.839, "energy_above_hull_meV_per_atom": 43, "cohesive_energy_eV_per_atom": 3.85, "band_gap_eV": 0.0, "states_at_fermi_level_per_eV_per_atom": 0.18, "unenhanced_sommerfeld_coefficient_mJ_per_K2_per_mol_of_atoms": 0.43, "density_g_per_cm3": 8.81, "volume_Å3_per_atom": 28.91, "magnetic_order": "none", "formation_energy_with_spin_orbit_eV_per_atom": -0.841, "band_gap_with_spin_orbit_eV": 0.0, "states_at_fermi_level_with_spin_orbit_per_eV_per_atom": 0.19, "dimensions_of_bonding": 3, "is_polar": false, "nearest_neighbours_Å": {"Au–Sb": 2.7, "Ba–Au": 3.33}, "neighbours": {"Ba1": "4 Au (2 at 3.62 and 2 at 3.70 Å) and 8 Sb (4 at 3.66 and 4 at 3.74 Å)", "Ba2": "8 Au at 3.33 to 3.85 Å and 6 Sb at 3.51 to 3.75 Å [1 more Sb at 4.16 Å]", "Au1": "3 Sb (2 at 2.70 and 1 at 2.71 Å) and 6 Ba at 3.62 to 3.76 Å", "Au2": "4 Sb (2 at 2.80, 1 at 2.85 and 1 at 2.87 Å), 2 Au at 3.03 Å and 4 Ba (1 at 3.33, 2 at 3.66 and 1 at 3.85 Å) [2 more Au at 3.83 Å]", "Sb1": "5 Au at 2.71 to 2.87 Å and 4 Ba (2 at 3.51 and 2 at 3.75 Å) [1 more Ba at 4.16 Å]", "Sb2": "2 Au at 2.70 Å, 1 Sb at 2.92 Å and 6 Ba at 3.63 to 3.74 Å"}, "lowest_mixture_of_other_formulas": [{"formula": "BaAuSb", "space_group": "P6_3/mmc", "share_of_atoms": 0.545, "formation_energy_eV_per_atom": -1.061, "structure_is_from": "the Materials Project"}, {"formula": "BaAu2Sb2", "space_group": "P2_1/m", "share_of_atoms": 0.455, "formation_energy_eV_per_atom": -0.668, "structure_is_from": "the Materials Project"}], "energy_above_that_mixture_meV_per_atom": 43}, "structure": {"cell": {"a": 27.88, "b": 4.76, "c": 4.861, "beta": 99.57}, "sites": [["Ba", "2a", 0, 0, 0], ["Ba", "4i", 0.3483, 0, 0.8643], ["Au", "4i", 0.0995, 0, 0.606], ["Au", "4i", 0.2525, 0, 0.194], ["Sb", "4i", 0.1977, 0, 0.6431], ["Sb", "4i", 0.4469, 0, 0.4626]], "relaxed_in": "r²SCAN+rVV10", "before_relaxation": {"source": "a calculated one from the Alexandria database", "space_group": "C2/m", "cell": {"a": 28.381, "b": 4.834, "c": 4.923, "beta": 99.59}, "sites": [["Ba", "2a", 0, 0, 0], ["Ba", "4i", 0.3477, 0, 0.8624], ["Au", "4i", 0.0996, 0, 0.6047], ["Au", "4i", 0.2521, 0, 0.2004], ["Sb", "4i", 0.1976, 0, 0.6473], ["Sb", "4i", 0.4471, 0, 0.4556]]}}, "notes_on_the_results": {"notes": ["No lower state came from starting with parallel spins.", "Its electrons could fill whole bands, but these overlap the next by at least 0.70 eV."]}, "run_times": {"relaxation_and_ground_state": ["The learned potential PET-MAD, first guess at the structure, which DFT may not use (11 atoms): 19 s on 4 vCPUs (AMD EPYC).", "r²SCAN+rVV10 single point, 5 runs (11 atoms): from 13 s (100 k-points, spin-polarised, light settings) to 43 s (288 k-points) on 4 vCPUs, summing to 1.9 min.", "r²SCAN+rVV10 relaxation (11 atoms, 120 k-points, 7 steps): 74 s on 4 vCPUs (Intel Xeon).", "r²SCAN+rVV10 single point with band energies (11 atoms, 128 k-points, bands at 218 k-points): 29 s on 16 vCPUs (AMD EPYC).", "r²SCAN+rVV10 single point with density of states (11 atoms, 72 k-points, 576-point k-mesh for the density of states): 18 s on 16 vCPUs (AMD EPYC).", "r²SCAN+rVV10+SOC single point with density of states (11 atoms, 72 k-points, 576-point k-mesh for the density of states): 48 s on 16 vCPUs (AMD EPYC).", "Together these used 39 vCPU-minutes."]}}